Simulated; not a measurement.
{"formula": "YbS2", "space_group": "P-1", "property": "orbital make-up of the electronic states", "method": {"name": "r²SCAN, with Löwdin's projections of the states", "program": "our DFT code", "known_error": "In our tests on 61 crystals, our DFT code and VASP agreed within 0.05 eV on a centre and 1 point on a share nine times in ten, but another choice of orbitals often changes a share by 10 to 60% of itself, and typically moves a centre by 0.1 eV, or by 0.3 for an early metal's d and 0.7 for a metal's p."}, "notes": ["Our DFT code projects the states on free atoms' orbitals, made orthogonal by Löwdin's method, and our own script averages over energy, so counts and shares are approximate.", "A shell's centre is the mean energy of the middle 80% of its filled states, over all its element's atoms, and its marks are the means around their 10% and 90% points. Its count includes its share of the bonds, so a formally empty shell has one too.", "Energies are from the Fermi level, and states are counted down to −12 eV, or −17 for Yb 5d and S 3p. A shell may have gaps between its marks, so its centre is a mean and needn't be a level. Weight in a distant band can pull a mark far out, and the centre too.", "Densities of states are of both spins, and are converged to about 5%, except beside narrow peaks and in dips. Those at the Fermi level are averaged over about 0.1 eV, so beside a steep edge they take in its tail.", "The rest of the states lies in shells that aren't named, such as most elements' outer s, or in no orbital, as between the atoms. Most metals' empty p shells aren't projected on, so their neighbours' counts and shares take in part of that weight.", "The d shell of Yb is wide enough to take in part of the neighbours' states, so its weight in the filled states and at the Fermi level can be too high.", "These states are calculated without spin–orbit coupling, which would split Yb 4f.", "The remaining notes are on the crystal's structure and ground state.", "r²SCAN binds trivalent Yb too weakly, by about 0.6 eV for each Yb atom beyond its usual error, and divalent YbCl₂ by 0.4, in our tests against measurement. It also puts Yb's filled 4f levels too high, which narrows the gap of a compound of divalent Yb or closes it.", "r²SCAN can give a metal moments that are too large, or that the real one lacks, and can choose the wrong order."], "caution": "The crystal's structure or ground state is in some doubt; see the notes after the results.", "structure": {"cell": {"a": 7.78, "b": 8.106, "c": 9.097, "alpha": 70.22, "beta": 85.54, "gamma": 70.67}, "sites": [["Yb", "2i", 0.0579, 0.4777, 0.2841], ["Yb", "2i", 0.0689, 0.9612, 0.7816], ["Yb", "2i", 0.4367, 0.777, 0.4744], ["Yb", "2i", 0.4408, 0.2869, 0.9663], ["S", "2i", 0.1081, 0.5633, 0.9551], ["S", "2i", 0.1247, 0.0893, 0.4384], ["S", "2i", 0.2439, 0.0136, 0.0098], ["S", "2i", 0.2451, 0.5133, 0.5105], ["S", "2i", 0.2511, 0.7404, 0.2432], ["S", "2i", 0.2608, 0.2302, 0.7431], ["S", "2i", 0.3627, 0.1684, 0.3161], ["S", "2i", 0.3885, 0.6735, 0.7995]], "relaxed_in": "r²SCAN", "starting_structure": "a calculated one from the Materials Project"}, "values": {"filled_shells": {"Yb 5d": {"electrons_per_atom": 1.7, "centre_eV": null, "lower_mark_eV": null, "upper_mark_eV": -1.9}, "Yb 4f": {"electrons_per_atom": 13.5, "centre_eV": -1.0, "lower_mark_eV": -1.4, "upper_mark_eV": -0.5}, "S 3p": {"electrons_per_atom": 4.4, "centre_eV": -3.54, "lower_mark_eV": -6.1, "upper_mark_eV": -1.5}}, "states_at_the_fermi_level_per_eV_per_atom": 1.29, "mean_states_per_eV_per_atom_in_ranges_from_the_fermi_level": {"−1.5 to 0 eV": 2.99, "−0.3 to 0 eV": 0.62, "0 to 0.3 eV": 0.57, "0 to 1.5 eV": 0.2}, "shares_at_the_fermi_level_percent": {"Yb 4f": 89, "S 3p": 8, "Yb 5d": 1, "the rest": 1}, "states_at_the_fermi_level_per_eV_per_atom_of_its_element": {"Yb 5d": 0.056, "Yb 4f": 3.44, "S 3p": 0.16}}, "ground_state": {"method": "r²SCAN", "program": "our DFT code", "energy_above_hull_meV_per_atom": 92, "magnetic_order": "ferromagnetic"}, "notes_on_the_results": {"notes": ["Part of Yb 5d lies far down, among the s bands, which pull its lower mark down to −14.4 eV, and can pull its centre too, which comes out at −6.21 eV, so neither is given as a value.", "Within 1.5 eV of the Fermi level the density of states, per eV and atom and averaged over about 0.1 eV, is highest (11.78) at −1.10 eV. It stays above half of that from −1.23 to −0.98 eV. Within 1.5 eV of the Fermi level it is lowest (0.060) at +0.65 eV.", "The remaining notes are on the crystal's structure and ground state.", "The crystal's relaxation began in space group C2/c with 6 atoms in the primitive cell, and didn't keep that symmetry.", "Another structure of this formula, one built by analogy with a form of LaS₂, in space group Pnma, lies 39 meV per atom below the crystal.", "With an open 4f shell on Yb, the crystal may really have a gap: in our tests r²SCAN left none in NaYbS₂, to which HSE06 gave 2.2 eV."]}, "run_times": {"this_property": ["Our DFT code, r²SCAN single point with density of states (24 atoms, 100 k-points, 648-point k-mesh for the density of states, spin-polarised): 11 min on 16 vCPUs (AMD EPYC)."]}}